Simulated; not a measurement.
{"formula": "Mg2HgZn2Se5", "space_group": "I-4m2", "property": "surface energy and band edges", "of": {"face": "(1 0 0)", "termination": "Mg2HgZn2Se5, with Mg2HgZn2Se5 at 2.06 Å beneath it as cut"}, "method": {"name": "r²SCAN+rVV10 on a slab, with HSE06 for the band edges that are marked so", "program": "dft", "known_error": "In our tests on ten faces, ionisation energies were on average 0.4 eV off in HSE06 and 0.8 in r²SCAN, and up to 1.1 and 1.7 too low (MgO), and seven faces' affinities 0.3 and 0.4 eV off on average, and up to 0.9 and 1.2; the surface energy is untested."}, "notes": ["The slab is bare and stoichiometric. A learned potential (PET-OMat) chose its cut and starting positions, from which r²SCAN+rVV10 relaxed it, with its middle held. A reconstruction may have been missed.", "The values leave out spin–orbit coupling.", "The remaining notes are on the crystal's structure and ground state.", "The gap in r²SCAN+rVV10 is typically 20 to 30% too narrow, by our tests."], "values": {"surface_energy_J_per_m2": 0.53, "ionisation_energy_eV": 5.78, "electron_affinity_eV": 4.37, "ionisation_energy_hse06_eV": 6.08, "electron_affinity_hse06_eV": 4.16, "gap_at_face_eV": 1.41, "tensile_surface_stress_averaged_over_directions_N_per_m": 0.3, "outer_atoms_move_out_from_slab_middle_A": {"Se": {"least": 0.11, "greatest": 0.28}, "Hg": -0.55, "Mg": -0.38, "Zn": -0.51}}, "structure": {"cell": {"a": 4.123, "c": 29.506}, "sites": [["Mg", "4e", 0, 0, 0.1987], ["Hg", "2a", 0, 0, 0], ["Zn", "4e", 0, 0, 0.3985], ["Se", "2c", 0, 0.5, 0.25], ["Se", "4f", 0, 0.5, 0.0562], ["Se", "4f", 0, 0.5, 0.6475]], "relaxed_in": "r²SCAN+rVV10", "starting_structure": "a calculated one, made by putting other elements into a structure from the Materials Project or the Crystallography Open Database and relaxing it with the learned potential PET-OMat", "slab": {"atoms": 80, "thickness_A": 16.5, "surface_cell": {"a": 4.12, "b": 29.51, "gamma": 90.0}}}, "ground_state": {"method": "r²SCAN+rVV10", "program": "dft", "energy_above_hull_meV_per_atom": 29, "magnetic_order": "none"}, "notes_on_the_results": {"notes": ["The cut breaks 3.3 Mg–Se (2.56 Å), 3.3 Zn–Se (2.46 to 2.47 Å) and 1.6 Hg–Se (2.65 Å) bonds per nm², for the two new faces together."]}, "run_times": {"this_property": ["The learned potential PET-OMat, first guess at the structure, which DFT may not use (10 atoms): 7 s on 4 vCPUs (Intel Xeon).", "The learned potential PET-OMat, screening and relaxations of candidate slabs, 3 runs (at most 128 atoms): from 47 s (1 face) to 5.0 min (14 faces) on 16 vCPUs (AMD EPYC), summing to 7.5 min.", "r²SCAN+rVV10 relaxation in a fixed cell, 3 runs (cell with vacuum, 5 steps): from 25 s (20 atoms, 9 k-points) to 2.3 min (50 atoms, 3 k-points) on 4 vCPUs, summing to 4.5 min.", "r²SCAN+rVV10 single point, 6 runs: from 8 s (10 atoms, 48 k-points) to 97 s (50 atoms, 4 k-points, cell with vacuum) on 4 vCPUs, summing to 4.0 min.", "r²SCAN+rVV10 relaxation in a fixed cell, 3 runs (cell with vacuum): from 16 s (40 atoms, 9 k-points, 4 steps) to 98 s (80 atoms, 4 k-points, 5 steps) on 16 vCPUs (Intel Xeon), summing to 2.9 min.", "r²SCAN+rVV10 single point, 5 runs (cell with vacuum): from 26 s (50 atoms, 3 k-points) to 74 s (80 atoms, 4 k-points) on 16 vCPUs (Intel Xeon), summing to 3.8 min.", "r²SCAN+rVV10 single point (20 atoms, 9 k-points, cell with vacuum): 33 s on 4 vCPUs (Intel Xeon).", "r²SCAN+rVV10 single point with band energies, 3 runs (cell with vacuum): from 1.7 min (40 atoms, 16 k-points, bands at 28 k-points) to 5.6 min (80 atoms, 4 k-points, bands at 13 k-points) on 16 vCPUs (Intel Xeon), summing to 12 min.", "r²SCAN+rVV10 single point with band energies, 2 runs (10 atoms, bands at 1 k-point): 9 s (25 k-points) and 15 s (81 k-points) on 4 vCPUs (Intel Xeon).", "HSE06 single point (10 atoms, 81 k-points): 11 s on 16 vCPUs (AMD EPYC 9R45).", "HSE06 single point, 3 runs (cell with vacuum): from 67 s (20 atoms, 9 k-points) to 4.3 min (50 atoms, 3 k-points) on 16 vCPUs (Intel Xeon), summing to 9.0 min.", "Together these used 10 vCPU-hours.", "These runs were for 3 cuts of its faces together."]}}